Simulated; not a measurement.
{"formula": "BaCu4F12", "space_group": "Im-3m", "property": "magnetic moments under pressure", "method": {"name": "r²SCAN, from cells of slightly less and more volume with the shape and atoms relaxed, at 0 K", "program": "dft", "known_error": "In our tests of r²SCAN on three strongly magnetic metals, the net moment's fall with pressure was within 12% of the measured one in two of them, but three times too small in YFe₂, and in 29 crystals whose d ln m/d ln V was 1 or more, another meta-GGA found no magnetic order in half, and typically differed by a factor of two in the rest."}, "notes": ["The remaining notes are on the crystal's structure and ground state.", "Without a U, r²SCAN can turn an insulating oxide or halide with moments into a metal.", "r²SCAN can give a metal moments that are too large, or that the real one lacks, and can choose the wrong order."], "caution": "Some of these results are doubtful; see the notes after them.", "structure": {"cell": {"a": 7.769}, "sites": [["Ba", "2a", 0, 0, 0], ["Cu", "8c", 0.25, 0.25, 0.25], ["F", "24h", 0, 0.2459, 0.2459]], "relaxed_in": "r²SCAN", "starting_structure": "a calculated one from the Alexandria database"}, "values": {"log_moment_slope_with_log_volume": 0.18, "hydrostatic_bulk_modulus_GPa": 96.4}, "ground_state": {"method": "r²SCAN", "program": "dft", "energy_above_hull_meV_per_atom": 50, "magnetic_order": "antiferromagnetic", "kind_of_order_is_decided_in_this_method": false}, "notes_on_the_results": {"notes": ["With 2% less and more volume (steps of 0.02 in ln V), and the shape and atoms relaxed, in the same magnetic order, the pressure changes by +2.02 and −1.84 GPa, which is a bulk modulus of 96.4 GPa.", "The integral of the spin density's size, which is 0.28 μB per atom, changes by −0.37% when squeezed and by +0.34% when stretched, so d ln m/d ln V is 0.18.", "Its elastic constants didn't settle whether the structure is mechanically stable, and these results are for it with its symmetry kept.", "The remaining notes are on the crystal's structure and ground state.", "The magnetic order is in doubt, since the runs that ranked the orders may have filled the orbitals differently.", "In its magnetic order, a distortion strains the crystal by up to 2.3%, which is averaged out in the structure that is given."]}, "run_times": {"this_property": ["r²SCAN relaxation in a fixed cell, 5 runs (17 atoms, 8×8×8 k-mesh, spin-polarised): from 32 s (1 step) to 52 s (4 steps) on 16 vCPUs (AMD EPYC), summing to 3.3 min."]}}